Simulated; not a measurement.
{"formula": "SrNiUS4", "space_group": "P2_1/m", "property": "Bader charges", "method": {"name": "r²SCAN, with Bader's analysis of the density", "program": "our DFT code", "known_error": "In our tests on over 100 crystals, our DFT code's and VASP's mean charges of an element differed by 0.01 e in the median, and by about 0.3 e at most, in perchlorates, where our DFT code's match a calculation with all the electrons."}, "notes": ["Sites are numbered by element in the order of the structure's list, and are given only where an element's atoms differ by 0.05 e or more.", "A Bader charge is not an oxidation state: in a salt it's usually smaller, and in an alloy it also counts how the atoms share the space.", "Our own script averages the atoms' charges, and gives any maximum of the density on a bond between two like atoms of a non-metal or metalloid to those atoms.", "Electrons between the atoms, as in an electride, count as an atom's unless the density has a maximum there.", "The values leave out spin–orbit coupling.", "The remaining notes are on the crystal's structure and ground state.", "A partly filled 5f shell has several states in r²SCAN, and a calculation can end in one that is up to 0.1 eV per atom above the lowest, with another gap and another ranking of the magnetic orders.", "The ground state's moments on uranium are the spins alone, without the orbital moments that spin–orbit coupling brings. The real moments on uranium, and their order, may be quite different, or they may vanish.", "r²SCAN puts the filled 5f levels of uranium too high and the empty ones too low, which can close a gap, and then makes its magnetic order unreliable.", "Without a U, r²SCAN can turn an insulating sulfide or selenide with moments into a metal, as r²SCAN did GaV₄S₈ in our tests, though most such metals had no gap in HSE06 either.", "r²SCAN can give a metal moments that are too large, or that the real one lacks, and can choose the wrong order."], "caution": "The crystal's structure or ground state is in some doubt; see the notes after the results.", "values": {"mean_charges_e": {"Sr": 1.55, "Ni": 0.47, "U": 2.08, "S": -1.03}, "charges_of_unlike_sites_e": {"S1": -1.07, "S2": -1.16, "S3": -0.94}, "mean_basin_volumes_Å3": {"Sr": 18.4, "Ni": 11.5, "U": 18.9, "S": 24.8}}, "structure": {"cell": {"a": 6.485, "b": 5.818, "c": 8.21, "beta": 107.26}, "sites": [["Sr", "2e", 0.2366, 0.25, 0.438], ["Ni", "2e", 0.7342, 0.25, 0.8254], ["U", "2e", 0.2445, 0.25, 0.9396], ["S", "2e", 0.9282, 0.25, 0.0909], ["S", "2e", 0.9308, 0.25, 0.6423], ["S", "4f", 0.4855, 0.5103, 0.7701]], "relaxed_in": "r²SCAN", "starting_structure": "a calculated one from the Alexandria database"}, "ground_state": {"method": "r²SCAN", "program": "our DFT code", "energy_above_hull_meV_per_atom": 87, "magnetic_order": "ferrimagnetic", "kind_of_order_is_decided_in_this_method": false}, "notes_on_the_results": {"notes": ["The remaining notes are on the crystal's structure and ground state.", "The magnetic order is undecided, since the lowest states are too close to rank with confidence."]}, "run_times": {"this_property": ["Our DFT code, r²SCAN single point with Bader charges (14 atoms, 288 k-points, spin-polarised): 76 s on 16 vCPUs (Intel Xeon)."]}}